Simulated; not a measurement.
{"formula": "PbTiS2", "space_group": "R-3m", "property": "magnetic ground state among collinear orders", "method": {"name": "r²SCAN", "program": "dft", "known_error": "On metals with no moment on V to Ni or in an f shell in our tests, it told rightly whether a magnet has a net moment or is an antiferromagnet in 4 of 7, gave moments to 7 of 18 that have no magnetic order, and made weak magnets' moments several times too large. Its competing phases and elements may have used any of our builds. Put on one zero, their energies agreed within 0.13 meV per atom in nine of ten, but about one magnetic run in fifty ended in another state."}, "notes": ["The moments are spins alone, and a site's is that within a sphere whose radius is about 0.4 of its atom's shortest bond.", "The values with spin–orbit coupling rest on a further run, with no atom moved and the spins started along c. All the others leave it out.", "The polarisation is averaged over about 0.1 eV.", "Without a U, r²SCAN can turn an insulating sulfide or selenide with moments into a metal, as r²SCAN did GaV₄S₈ in our tests, though most such metals had no gap in HSE06 either."], "caution": "Some of these results are doubtful; see the notes after them.", "values": {"magnetic_order": "ferromagnetic", "kind_of_order_is_decided_in_this_method": false, "net_moment_μB_per_formula_unit": 0.49, "magnetisation_T": 0.063, "site_moments_μB": {"Ti": 0.35}, "spin_polarisation_at_fermi_level_percent": 24, "with_spin_orbit": {"sizes_of_spin_moments_μB": {"Ti": 0.26}, "net_spin_moment_μB_per_formula_unit": 0.36}, "without_it_on_the_same_k_points": {"sizes_of_spin_moments_μB": {"Ti": 0.38}, "net_spin_moment_μB_per_formula_unit": 0.54}, "list_of_orders": [{"order": "parallel spins", "energy_meV_per_magnetic_atom": 0}, {"order": "spins opposed in none of the Ti–Ti pairs at 3.45 Å and all at 8.91 Å", "energy_meV_per_magnetic_atom": 1.5}, {"order": "spins opposed in 1/3 of the Ti–Ti pairs at 3.45 Å and 1/6 at 8.91 Å (0.2 μB on Ti)", "energy_meV_per_magnetic_atom": 3.1}, {"order": "no moments", "energy_meV_per_magnetic_atom": 7.9}]}, "structure": {"cell": {"a": 3.449, "c": 26.076}, "sites": [["Pb", "3a", 0, 0, 0], ["Ti", "3b", 0, 0, 0.5], ["S", "6c", 0, 0, 0.1123]], "relaxed_in": "r²SCAN", "starting_structure": "a calculated one from the Alexandria database"}, "ground_state": {"method": "r²SCAN", "program": "dft", "energy_above_hull_meV_per_atom": 4}, "notes_on_the_results": {"notes": ["By their coarse meshes of k-points, the list's energies can be several meV off.", "The magnetic order is undecided, since the lowest states are too close to rank with confidence. One of them has opposed spins and no net moment, and the values are for another. DFT often gives a metal weak moments that the real one lacks, so this one's may not be real.", "This is the lowest state found from nine collinear starts. The list's distances and energies, per Ti, are from rougher runs with fewer k-points, on the structure relaxed from parallel spins. With the two compared states relaxed and with the full k-points, the best other state lies 0.8 meV per Ti higher."]}}